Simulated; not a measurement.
{"formula": "NbVRh6", "space_group": "P4/mmm", "property": "plasma frequency and Fermi velocity", "method": {"name": "r²SCAN", "program": "The DFT code and BoltzTraP2 26.3.1", "known_error": "In our tests on 28 metals, its plasma frequencies missed the measured ones by 13% in the median and were mostly too high, most of all in the magnets Fe and FeSn, at 1.7 and 2.6 times the measured."}, "notes": ["BoltzTraP2 interpolated the bands from 1105 irreducible k-points. The sums over the Fermi surface are at 300 K, without spin–orbit coupling. The plasma frequency is Drude's, unscreened. All electrons are taken to have one mean free path λ, which isn't calculated. Correlations that make electrons heavier are left out."], "structure": {"cell": {"a": 3.823, "c": 7.637}, "sites": [["Nb", "1a", 0, 0, 0], ["V", "1b", 0, 0, 0.5], ["Rh", "1c", 0.5, 0.5, 0], ["Rh", "1d", 0.5, 0.5, 0.5], ["Rh", "4i", 0, 0.5, 0.2572]], "relaxed_in": "r²SCAN", "starting_structure": "a calculated one from the Alexandria database"}, "values": {"plasma_frequency_eV": 5.47, "rms_fermi_velocity_1e5_m_per_s": 5.66, "resistivity_times_mean_free_path_1e-16_ohm_m2": 9.94, "lowest_plasma_frequency_eV": 5.27, "highest_plasma_frequency_eV": 5.57, "resistivity_times_mean_free_path_along_best_axis_1e-16_ohm_m2": 9.45, "resistivity_times_mean_free_path_along_worst_axis_1e-16_ohm_m2": 11.1}, "ground_state": {"method": "r²SCAN", "program": "dft", "energy_above_hull_meV_per_atom": 14, "magnetic_order": "none"}, "notes_on_the_results": {"notes": ["The plasma frequency is 5.57 eV in the ab plane and 5.27 along c, with a root mean square of 5.47. On their own k-mesh, these sums have 0.50 states per eV and atom at the Fermi level.", "The resistivity times λ is 9.45 × 10⁻¹⁶ Ω m² in the ab plane and 11.1 along c, with a harmonic mean of 9.94."]}, "run_times": {"this_property": ["r²SCAN single point with band energies, 2 runs (8 atoms, 384 k-points): 12 s (bands at 75 k-points) and 13 s (bands at 175 k-points) on 4 vCPUs (AMD EPYC).", "r²SCAN single point with band energies, 5 runs (8 atoms, 384 k-points): from 9 s (bands at 320 k-points) to 15 s (bands at 1,105 k-points) on 16 vCPUs (AMD EPYC), summing to 56 s.", "BoltzTraP2, band interpolation and Boltzmann transport, 4 runs (8 atoms, 9 bands): from 10 s (75 irreducible k-points) to 27 s (1,105 irreducible k-points) on 4 vCPUs, summing to 67 s.", "Together these used 21 vCPU-minutes."]}}